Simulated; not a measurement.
{"formula": "Rb3Sb", "space_group": "P6_3/mmc", "property": "lattice thermal conductivity", "of": {"temperature_K": 300}, "method": {"name": "harmonic phonons by finite displacements in r²SCAN+rVV10", "program": "Our DFT code for the forces and phonopy 4.13 for the interpolation, with our own scripts for the force constants and sums", "known_error": "In our tests of r²SCAN, 11 of 136 crystals with a measured structure had an imaginary mode, and in 7 crystals whose lowest mode was at 20i to 73i cm⁻¹, VASP's lay within 9 cm⁻¹ of it."}, "notes": ["The values leave out spin–orbit coupling."], "caution": "Some of these results are doubtful; see the notes after them.", "structure": {"cell": {"a": 6.306, "c": 11.124}, "sites": [["Rb", "2b", 0, 0, 0.25], ["Rb", "4f", "1/3", "2/3", 0.5837], ["Sb", "2c", "1/3", "2/3", 0.25]], "relaxed_in": "r²SCAN+rVV10", "starting_structure": "a calculated one from the Materials Project"}, "values": {"conductivity_W_per_m_K": null}, "ground_state": {"method": "r²SCAN+rVV10", "program": "our DFT code", "energy_above_hull_meV_per_atom": 0, "magnetic_order": "none"}, "notes_on_the_results": {"notes": ["No conductivity was calculated, since the Boltzmann equation needs every phonon to be real.", "There are imaginary modes at 1 of the 5 wavevectors that were calculated. The lowest calculated mode is 13i cm⁻¹ at K. It has 100% of its kinetic energy on Rb. Rb moves furthest. So the crystal would probably distort at 0 K, unless zero-point motion prevents it. Heat can make such a structure stable, which harmonic phonons can't show.", "The remaining notes are on the crystal's structure and ground state.", "In r²SCAN+rVV10, a gap as narrow as this crystal's is often half the real one, or less."]}, "run_times": {"this_property": ["Our DFT code, r²SCAN+rVV10 single point (8 atoms, 192 k-points): 19 s on 4 vCPUs (AMD EPYC).", "Our DFT code, r²SCAN+rVV10 single point, 20 runs: from 18 s (8 atoms, 192 k-points) to 79 s (24 atoms, 4×4×4 k-mesh) on 16 vCPUs, summing to 14 min.", "Our DFT code, r²SCAN DFPT permittivity and Born charges with their ground state (8 atoms, 144 k-points, further k-points of its own for the field's response): 53 s on 16 vCPUs (AMD EPYC).", "phonopy, phonon spectrum and thermal properties from given force constants (8 atoms): 3 s on 4 vCPUs (Intel Xeon).", "phonopy, phonon density of states from given force constants (8 atoms): 1 s on 4 vCPUs (Intel Xeon).", "Together these used 4.0 vCPU-hours."]}}